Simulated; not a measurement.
{"formula": "NbP2S8", "space_group": "P-4n2", "property": "relaxed structure and formation energy", "method": {"name": "r²SCAN", "program": "dft", "known_error": "On compounds other than oxides and halides in our tests, it missed measured formation enthalpies by 0.06 eV per atom and volumes by 1.6% on average. Its competing phases and elements may have used one too. Put on one zero, their energies agreed within 0.13 meV per atom in nine of ten, but about one magnetic run in fifty ended in another state."}, "notes": ["A learned potential took the relaxation's first steps, and DFT finished it. No distortion of lower symmetry was looked for, except any that an order of spins or orbitals brings, so the crystal may be unstable against one.", "The hull is built from a list of measured and predicted phases of these elements, in the same method. Most of those were relaxed by a learned potential and then loosely by DFT, which in a few left the potential's cell as it was.", "In our tests the cohesive energies of 22 transition metals missed by 0.4 eV per atom on average, and a compound carries its elements' errors in proportion.", "A label such as S1 counts that element's sites, in the structure's order.", "The formation energy is relative to bcc Nb, black P (measured enthalpies usually start from red P or else from white P, which lies higher) and orthorhombic S₈.", "The gap in r²SCAN is typically 20 to 30% too narrow, by our tests."], "caution": "Some of these results are doubtful; see the notes after them.", "values": {"formation_energy_eV_per_atom": -0.535, "energy_above_hull_meV_per_atom": 0, "cohesive_energy_eV_per_atom": 3.88, "band_gap_eV": 1.78, "gap_is_direct": false, "least_direct_gap_eV": 1.81, "density_g_per_cm3": 2.44, "volume_Å3_per_atom": 25.45, "magnetic_order": "none", "dimensions_of_bonding": 3, "is_polar": false, "nearest_neighbours_Å": {"P–S": 1.98, "S–S": 2.01, "Nb–S": 2.5}, "neighbours": {"Nb": "8 S at 2.50 to 2.71 Å and 1 Nb at 2.86 Å", "P": "4 S at 1.98 to 2.13 Å", "S1": "1 P at 2.00 Å and 1 Nb at 2.62 Å (P–S–Nb 88°)", "S2": "2 P at 2.12 and 2.13 Å (108° apart)", "S3": "1 S at 2.01 Å and 2 Nb at 2.50 and 2.51 Å", "S4": "1 P at 1.98 Å and 1 Nb at 2.71 Å (P–S–Nb 86°)"}, "lowest_mixture_of_other_formulas": [{"formula": "NbPS6", "space_group": "I4_1/acd", "share_of_atoms": 0.727, "formation_energy_eV_per_atom": -0.629, "structure_is_by_analogy": true}, {"formula": "P4S9", "space_group": "P2_1/c", "share_of_atoms": 0.148, "formation_energy_eV_per_atom": -0.225, "structure_is_from": "the Materials Project"}, {"formula": "P4S7", "space_group": "P2_1/c", "share_of_atoms": 0.125, "formation_energy_eV_per_atom": -0.229, "structure_is_from": "the Materials Project"}], "energy_above_that_mixture_meV_per_atom": -16}, "measured": ["Measured at an unlisted temperature: a = 12.048 Å and c = 7.207 Å (Evain et al., Materials Research Bulletin 19, 41, 1984; COD 1536801). The relaxed volume is 7.0% larger. In the measured cell, the relaxed fractional coordinates put every atom within 0.09 Å of its measured place.", "Measured: volume 23.78 Å³/atom (diffraction)."], "structure": {"cell": {"a": 12.155, "c": 7.579}, "sites": [["Nb", "4f", 0.0832, 0.4168, 0.25], ["P", "8i", 0.075, 0.1737, 0.0746], ["S", "8i", 0.0095, 0.7762, 0.2863], ["S", "8i", 0.0214, 0.8537, 0.8456], ["S", "8i", 0.0582, 0.5591, 0.4868], ["S", "8i", 0.1843, 0.2874, 0.0089]], "relaxed_in": "r²SCAN", "before_relaxation": {"source": "a measured one from the Crystallography Open Database", "space_group": "P-4n2", "cell": {"a": 12.048, "c": 7.207}, "sites": [["Nb", "4f", 0.084, 0.416, 0.25], ["P", "8i", 0.0753, 0.1724, 0.0743], ["S", "8i", 0.0119, 0.7758, 0.2935], ["S", "8i", 0.0202, 0.8552, 0.8342], ["S", "8i", 0.0588, 0.5594, 0.4983], ["S", "8i", 0.1868, 0.2856, 0.0033]]}}, "notes_on_the_results": {"notes": ["Its formula gives only the ratio of its atoms. Judged by their distances, some form P4S12 groups.", "Its volume ends 7% larger than in the measured structure from which it began, which is beyond the usual error.", "Through its 8 S, Nb shares a face with 1 Nb, and edges with 2 P. Through its 4 S, P shares an edge with 1 Nb, and corners with 2 P (P–S–P 108°).", "Another structure of this formula, a measured one (COD 1534698) in space group Cmce, lies 2 meV per atom above the crystal, which counts as a tie, and its volume is about 10% larger.", "The relaxed crystal is itself among the listed phases, one from the Materials Project, and the Materials Project or the COD lists a sample in its space group.", "No moments survive from a start with parallel spins.", "The band gap is indirect, from Z to A. The least direct gap lies at A."]}, "run_times": {"relaxation_and_ground_state": ["The learned potential PET-MAD, first guess at the structure, which DFT may not use (44 atoms): 12 s on 4 vCPUs (Intel Xeon).", "r²SCAN single point (44 atoms, 8 k-points, spin-polarised): 69 s on 4 vCPUs (AMD EPYC).", "r²SCAN single point (44 atoms, 45 k-points): 18 s on 16 vCPUs (AMD EPYC).", "r²SCAN relaxation (44 atoms, 8 k-points, 6 steps): 20 s on 16 vCPUs (AMD EPYC).", "r²SCAN single point with band energies, 3 runs (44 atoms, 8 k-points): from 16 s (bands at 5 k-points) to 39 s (bands at 15 k-points) on 16 vCPUs (AMD EPYC), summing to 93 s.", "Together these used 40 vCPU-minutes."]}}